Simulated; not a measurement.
{"formula": "Ag2HgSnSeS3", "space_group": "Cm", "property": "lattice thermal conductivity", "of": {"temperature_K": 300}, "method": {"name": "the phonons' Boltzmann equation with three-phonon, four-phonon and isotope scattering, and wave-like tunnelling between branches, on forces from r²SCAN+rVV10", "program": "The DFT code, phono3py 4.13 and FourPhonon 1.3, with our own scripts for the force constants", "known_error": "In our tests near 300 K, some in PBEsol, crystals that were too anharmonic for this method or had imaginary modes came out at 0.3 to 4 times the measured value."}, "notes": ["Se and S are ordered here on sites with like surroundings, over which a real sample may mix them at random. The conductivity is the ordered model's. Scattering by disorder is left out, so the disordered alloy's may be several times lower, above all where it mixes unlike masses.", "Wavevectors q are in the reciprocal axes of the conventional cell.", "The values leave out spin–orbit coupling.", "The remaining notes are on the crystal's structure and ground state.", "r²SCAN+rVV10 puts Cu's and Ag's filled d levels too high, so such a compound's gap is typically 0.6 to 1.1 eV too narrow, and can close."], "caution": "Some of these results are doubtful; see the notes after them.", "values": {"conductivity_W_per_m_K": null}, "structure": {"cell": {"a": 8.248, "b": 8.095, "c": 7.247, "beta": 124.25}, "sites": [["Ag", "4b", 0, 0.2255, 0], ["Hg", "2a", 0.467, 0, 0.4842], ["Sn", "2a", 0.9743, 0, 0.4834], ["Se", "2a", 0.3469, 0, 0.7519], ["S", "2a", 0.8492, 0, 0.7147], ["S", "4b", 0.3644, 0.2616, 0.2384]], "relaxed_in": "r²SCAN+rVV10", "starting_structure": "a calculated one from the Open Quantum Materials Database"}, "ground_state": {"method": "r²SCAN+rVV10", "program": "dft", "energy_above_hull_meV_per_atom": 31, "magnetic_order": "none"}, "notes_on_the_results": {"notes": ["The conductivity isn't settled, since at 300 K the calculated widths of its phonons are on average 18.7% of their frequencies, counting none as over 100%, and we trust this perturbation theory only up to 8%. Without four-phonon scattering, whose calculated rates are unsure once they are so high, the mean width would be 7.8%. The fitted force constants give no imaginary phonon.", "The solution itself came to 0.27 W/(m K), as a mean over directions. That and the figures below may be far off, and count as no values. In our tests, crystals that were too anharmonic mostly came out at 0.4 to 0.9 times their measured conductivities, but CuI at 4 times. The force constants were fitted to the forces in 178 randomly displaced supercells, without the long-range forces of Born charges, for which the crystal's gap in r²SCAN+rVV10 is too narrow.", "By direction, the solution came to 0.27 W/(m K) along a, 0.28 along b and 0.26 along c.", "The heat capacity is 1.56 MJ/(m³ K). In displacements as large as classical thermal motion's, the cubic forces are 25% of the harmonic ones. The strongest bonds set that figure, which says little of a loosely held atom. Over all the modes, most of which carry little heat, the phonons' widths are on average 18.7% of their frequencies, and would be 7.8% without four-phonon scattering. Four-phonon collisions make 48% of the scattering of those that carry the heat.", "Half of the heat is carried by phonons below 42 cm⁻¹, and nine tenths below 162, in a spectrum that reaches 344 and whose widest gap runs from 265 to 315. Half is carried by free paths of over 0.93 nm, in modes that hold 2.9% of the heat capacity. Half is carried by phonons that are faster than 0.98 km/s, and half by those that live longer than 0.80 ps. These medians follow whichever modes still carry the heat, so more scattering can raise them.", "By frequency, in steps of 50 cm⁻¹ from zero, the shares of the heat are 56, 30, 3, 0, 4 and 1%, with 4% above 300. By branch, counted from the lowest at each wavevector, the first 6 carry 12, 12, 10, 6, 7 and 6%, and the other 18 together 48%.", "These are the 8 modes with the largest shares of the heat on this mesh of 1,458 wavevectors, each with its number of equivalent wavevectors, its frequency, speed and lifetime, and their joint share: branch 2 at q = (1/9, 0, 0), ×2, 8 cm⁻¹, 1.5 km/s, 18 ps, 2.5%; branch 1 at q = (0, 0, 1/9), ×2, 10 cm⁻¹, 1.5 km/s, 17 ps, 2.4%; branch 1 at q = (1/9, 1/9, 0), ×4, 8 cm⁻¹, 1.3 km/s, 11 ps, 1.9%; branch 1 at q = (0, 1/9, 0), ×2, 4 cm⁻¹, 0.92 km/s, 38 ps, 1.7%; branch 2 at q = (0, 0, 1/9), ×2, 10 cm⁻¹, 1.6 km/s, 9.6 ps, 1.5%; branch 1 at q = (1/9, 1/9, −1/9), ×4, 8 cm⁻¹, 1.3 km/s, 7.1 ps, 1.2%; branch 2 at q = (1/9, 0, −1/9), ×2, 7 cm⁻¹, 1.4 km/s, 8.5 ps, 1.1%; branch 2 at q = (0, 1/9, 1/9), ×4, 11 cm⁻¹, 1.3 km/s, 4.4 ps, 0.8%. The modes nearest Γ also stand for the longer waves that the mesh misses, so their shares, and those of the lowest frequencies, depend on the mesh. The four-phonon rates are sampled at random, so the lifetime and share of a mode that is scattered mostly that way can be far off.", "It would be 55% higher without four-phonon scattering, the same with one isotope of each element, and the same by relaxation times, which treat every collision as resisting the flow. Tunnelling between modes gives 68% of it, or 0.18 W/(m K), which is left out of the shares of the heat above. Our own correction for the longest sound waves, which phono3py's mesh samples poorly, gives 2% of the conductivity. In grains of 100 nm, whose walls scatter every phonon, it is 0.27 W/(m K), or 100% as much. Of the heat in those grains, tunnelling aside, half is carried below 44 cm⁻¹ and nine tenths below 212, and the lowest three branches carry 32%. With the bulk crystal's tunnelling, the conductivity within such a grain is 0.27 W/(m K) along a, 0.27 along b and 0.26 along c. Tunnelling isn't calculated again for the mean values without four-phonon scattering, with one isotope of each element and in grains, but is held at 0.18 W/(m K).", "By the fitted force constants, the lowest optical mode at Γ is 14 cm⁻¹, moving the atoms mostly along b, with 42% of its kinetic energy on Ag and 42% on Hg; and the lowest mode of the waves that double the cell, at q = (1, 0, 1/2), is 14 cm⁻¹, with 57% of its kinetic energy on Hg, 18% on Ag and 15% on Se. Under 40 cm⁻¹ the fit can be off by tens of cm⁻¹, and can hide a weak instability.", "At 300 K its phonons are strongly damped. Heat then also shifts their frequencies, which is left out, and can change the value by a third or more.", "A separate calculation of its harmonic spectrum, by frozen waves, found no imaginary mode at its own wavevectors."]}, "run_times": {"this_property": ["Drawing of randomly displaced supercells: 1 s on 4 vCPUs (AMD EPYC).", "r²SCAN+rVV10 single point, 182 runs: from 15 s (24 atoms, 36 k-points) to 64 s (40 atoms, 60 k-points) on 16 vCPUs (AMD EPYC), summing to 90 min.", "phono3py and FourPhonon, phonon Boltzmann transport with three-phonon scattering and randomly sampled four-phonon processes, after a fit of force constants to given forces (8 atoms, 1,458 three-phonon q-points): 7.6 min on 16 vCPUs (Intel Xeon).", "Together these used 26 vCPU-hours."]}}